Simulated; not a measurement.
{"formula": "OsTe2", "space_group": "Pa-3", "property": "relaxed structure and ground state", "method": {"name": "rVV10", "program": "VASP 6.6.1", "in_general": "The crystal is relaxed with density functional theory in VASP, a plane-wave PAW code, using rVV10, a nonlocal van der Waals functional, with spin. DFT starts from a learned potential's guess (PET-MAD or PET-OMat) where that lies near the starting structure, and from the starting structure too where the guess goes far. A few collinear magnetic orders are tried wherever a moment survives, and the relaxation keeps the starting symmetry unless such an order lowers it. All this is at 0 K, for perfectly ordered crystals, without zero-point energy, spin–orbit coupling or a Hubbard U. VASP gives the energies, forces and stresses, and our own optimiser moves the atoms and the cell, with the stress corrected for the finite cutoff."}, "values": {"volume_Å3_per_atom": 23.54, "density_g_per_cm3": 10.47, "formation_energy_eV_per_atom": 0.02, "band_gap_eV": 0.0, "magnetic_order": "none"}, "structure": {"cell": {"a": 6.561}, "sites": [["Os", "4a", 0, 0, 0], ["Te", "8c", 0.3721, 0.3721, 0.3721]], "relaxed_in": "rVV10", "starting_structure": "a measured one from the Crystallography Open Database", "before_relaxation": {"space_group": "Pa-3", "cell": {"a": 6.397}, "sites": [["Os", "4a", 0, 0, 0], ["Te", "8c", 0.3729, 0.3729, 0.3729]]}}, "measured": ["Measured at an unlisted temperature: a = 6.397 Å (Stingl et al., Zeitschrift für Kristallographie 202, 163, 1992; COD 8104490). The relaxed volume is 7.9% larger. In the measured cell, the relaxed fractional coordinates put every atom within 0.01 Å of its measured place."], "notes_on_the_results": {"notes": ["Relaxed OsTe₂: space group Pa-3, 12 atoms in the primitive cell, 23.54 Å³ per atom, 10.47 g/cm³", "Neighbours: Os has 6 Te at 2.71 Å [OsTe₆ octahedron, angles 85 to 95°]. Te has 3 Os at 2.71 Å and 1 Te at 2.91 Å.", "Formation energy: 0.020 eV per atom, from hcp Os (space group P6_3/mmc) and trigonal Te (space group P3_121).", "Magnetism: no moments. No lower state came from starting with parallel spins.", "Band gap (rVV10): none, as the valence and conduction bands overlap, by at least 0.14 eV. The density of states at the Fermi level, averaged over about 0.1 eV, is 0.05 per eV per atom."]}, "run_times": {"this_calculation": ["VASP, rVV10 single point, 4 runs (12 atoms): from 23 s (3×3×3 k-mesh, spin-polarised, light settings) to 84 s (250 k-points) on 16 vCPUs, summing to 4.0 min.", "The learned potential PET-OMat, finite-difference Hessian to precondition DFT's relaxation (12 atoms): 6 s on 4 vCPUs (AMD EPYC).", "VASP, rVV10 relaxation (12 atoms, 5×5×5 k-mesh, 3 steps): 2.3 min on 16 vCPUs (Intel Xeon).", "VASP, rVV10 single point with band energies (12 atoms, 250 k-points, bands at 135 k-points): 2.7 min on 16 vCPUs (AMD EPYC).", "Together these used 2.4 vCPU-hours."]}}